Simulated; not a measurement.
{"formula": "K2Sc(CO3)(PO4)", "space_group": "P2_1/m", "property": "effective masses", "method": {"name": "r²SCAN without spin–orbit coupling or phonons, as the bare bands' conductivity masses, averaged over each edge's carriers at 300 K", "program": "The DFT code and BoltzTraP2 26.3.1"}, "notes": ["A carrier's mass is the harmonic mean over directions.", "The distance to the next band is the least at one k-point, among the states within 0.1 eV of the edge.", "A density-of-states mass gives the effective density of states at 300 K, and can lie under the conductivity mass where a band isn't parabolic.", "Values are capped at 50 mₑ. A heavier mass is only rough, and the interpolation's noise can make it far too light.", "Coordinates of k are in the reciprocal axes of the conventional cell.", "The remaining notes are on the crystal's structure and ground state.", "The gap in r²SCAN is typically 20 to 30% too narrow, by our tests."], "caution": "Some of these results are doubtful; see the notes after them.", "structure": {"cell": {"a": 5.623, "b": 6.823, "c": 9.801, "beta": 89.16}, "sites": [["K", "4f", 0.253, 0.0217, 0.2277], ["Sc", "2e", 0.2141, 0.25, 0.6329], ["C", "2e", 0.2611, 0.25, 0.8929], ["P", "2e", 0.722, 0.25, 0.4359], ["O", "2e", 0.0538, 0.25, 0.8352], ["O", "2e", 0.2909, 0.25, 0.0181], ["O", "2e", 0.4389, 0.25, 0.8041], ["O", "2e", 0.4511, 0.25, 0.4704], ["O", "2e", 0.8638, 0.25, 0.5701], ["O", "4f", 0.2165, 0.5639, 0.6457]], "relaxed_in": "r²SCAN", "starting_structure": "a calculated one from the Materials Project"}, "values": {"electron_mass_mₑ": 8.8, "electron_masses_by_direction_mₑ": {"along b": 5.9, "along a": 6.0, "along c": "over 50"}, "electron_density_of_states_mass_mₑ": 11, "effective_density_of_conduction_states_at_300_K_per_cm3": 9.7e+20, "conduction_bottom_at": "near k = (0.5, 0.33, 0.5)", "distance_to_the_next_conduction_band_eV": 0.0, "hole_mass_mₑ": 37, "hole_masses_by_direction_mₑ": {"along [10−1]": 33, "along b": 37, "at 29° from a": 44}, "hole_density_of_states_mass_mₑ": 18, "effective_density_of_valence_states_at_300_K_per_cm3": 1.9e+21, "valence_top_at": "zone-boundary point k = (0.5, 0, 0)", "distance_to_the_next_valence_band_eV": 0.0}, "ground_state": {"method": "r²SCAN", "program": "dft", "energy_above_hull_meV_per_atom": 35, "magnetic_order": "none"}, "notes_on_the_results": {"notes": ["Electrons, whose edge lies at a point near k = (0.5, 0.33, 0.5): 5.88 mₑ along b, 6.01 along a and 330 along c, with a harmonic mean of 8.84. Their density-of-states mass, with all bands and valleys, is 11.5 mₑ. At the edge's own wavevector, the next band lies 0.04 eV higher. Among the states within 0.1 eV of the edge, that vertical distance falls to zero."], "on_the_method": {"known_error": "We have no test on bands as narrow as its electrons' and holes', whose masses depend strongly on the functional, and whose real carriers often hop as small polarons."}}, "run_times": {"this_property": ["r²SCAN single point with band energies, 5 runs (24 atoms, 24 k-points): from 12 s (bands at 48 k-points) to 25 s (bands at 320 k-points) on 16 vCPUs (AMD EPYC), summing to 94 s.", "r²SCAN single point with band energies (24 atoms, 24 k-points, bands at 1 k-point): 14 s on 4 vCPUs (AMD EPYC).", "BoltzTraP2, band interpolation and Boltzmann transport (24 atoms, 10 bands, 450 irreducible k-points): 4 s on 4 vCPUs (AMD EPYC).", "Together these used 26 vCPU-minutes."]}}